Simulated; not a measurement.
{"formula": "BaCuCrF7", "space_group": "Cc", "property": "spontaneous polarisation and its reversal", "method": {"name": "r²SCAN+U (U = 1 eV on Cr), by the Berry phase along a path from a relaxed non-polar structure, at 0 K", "program": "The DFT code, with our own scripts for that structure, the path, the branch and the barrier", "known_error": "The error of these figures isn't known, since our tests against measurement counted no such run."}, "notes": ["References were sought only in the crystal's primitive cell. An antipolar order that needs a larger cell wasn't tried, and could lie far lower, even below the crystal.", "The search can miss a real ferroelectric, as in our tests it did NaNO₂, which reverses by turning its groups.", "The remaining notes are on the crystal's structure and ground state.", "r²SCAN+U can choose the wrong magnetic order, or give one to a crystal that really has none."], "caution": "Some of these results are doubtful; see the notes after them.", "structure": {"cell": {"a": 10.661, "b": 10.007, "c": 5.553, "beta": 118.68}, "sites": [["Ba", "4a", 0, 0.1822, 0], ["Cu", "4a", 0.1854, 0.404, 0.6214], ["Cr", "4a", 0.3132, 0.1119, 0.8563], ["F", "4a", 0.0056, 0.316, 0.5121], ["F", "4a", 0.1239, 0.4246, 0.2226], ["F", "4a", 0.1285, 0.0483, 0.7382], ["F", "4a", 0.2612, 0.2714, 0.9744], ["F", "4a", 0.2628, 0.1994, 0.5212], ["F", "4a", 0.3685, 0.4594, 0.722], ["F", "4a", 0.3693, 0.0439, 0.224]], "relaxed_in": "r²SCAN+U (U = 1 eV on Cr)", "starting_structure": "a calculated one from the Open Quantum Materials Database"}, "values": {"spontaneous_polarisation_μC_per_cm2": null, "switching_barrier_upper_bound_meV_per_atom": null, "polar_well_depth_upper_bound_meV_per_atom": null, "ideal_switching_field_upper_bound_MV_per_cm": null}, "ground_state": {"method": "r²SCAN+U", "program": "dft", "energy_above_hull_meV_per_atom": 13, "magnetic_order": "ferrimagnetic"}, "notes_on_the_results": {"notes": ["This run failed a check, so its figures are only in these notes, as calculated, and aren't given as values. The route that was found is so long and so high that it says little of the crystal's own polarisation.", "The polarisation came out as 74.8 μC/cm², along [0.03 0 1]. The polarisation is the change from the reference, a non-polar structure halfway to the reversed crystal, on the one branch that the Berry phase follows over 11 points of a path from there to the crystal, which are interpolated and not relaxed. It is the charge that this route carries, and one that moves other atoms, or turns whole molecules, can give another size or the opposite sign.", "Relaxed with its symmetry held, the reference has space group C2/c, and came out 303 meV per atom above the crystal.", "With its own axes and origin, it has a = 9.346 Å, b = 13.296 Å, c = 5.007 Å and beta = 109.83°, with Ba at 4e (0, 0.1213, 0.25), Cu at 4c (0.25, 0.25, 0), Cr at 4e (0, 0.6031, 0.25), F at 4d (0.25, 0.25, 0.5), F at 4e (0, 0.4644, 0.25), F at 4e (0, 0.926, 0.25), F at 8f (0.0514, 0.2863, 0.004) and F at 8f (0.2182, 0.39, 0.8551).", "From the reference to the crystal, the crystal's sites move along the polarisation by Ba +0.96, Cu +0.55, Cr +1.04, F1 −0.16, F2 −0.71, F3 +0.82, F4 −0.62, F5 +0.59, F6 +0.04 and F7 +0.05 Å, measured from the mean of the F atoms. The largest shift in any direction is 1.67 Å, of Cu.", "Barrier to reversal: at most 648 meV per atom, at 51% of the way from the crystal to the reference. The points between the two are interpolated and not relaxed, so the hump may be far smaller or absent on a better path, and another route could be easier. Without the hump, the barrier would be the reference's own height.", "Ideal switching field: at most 379 MV/cm, from the path's steepest slope of the energy against the polarisation, with the whole crystal turning over at once. Real crystals switch at far lower fields, by moving the walls between domains, if they don't break down first.", "The path has a gap at every point that was calculated, and the reference's is 0.76 eV.", "The search found only far references, which take a large shear, or a shift of over 1.2 Å for some atom or 0.56 Å as a root mean square. A real crystal may well not switch by so long a route.", "A path with a barrier of over 300 meV per atom doesn't show that a field could reverse the crystal.", "The remaining notes are on the crystal's structure and ground state.", "Another structure of this formula, one built by analogy with a form of BaCuFeF₇, in space group C2, lies 11 meV per atom below the crystal.", "The crystal has moments on Cu, which has no U, and in our tests on such compounds the gap in r²SCAN+U was typically a third of HSE06's."]}, "run_times": {"this_property": ["The learned potential PET-OMat, screening of polarisation-switching paths (20 atoms, 2 paths): 11 s on 4 vCPUs (Intel Xeon).", "r²SCAN+U relaxation, 4 runs (20 atoms, spin-polarised): from 17 s (72 k-points, 2 steps) to 33 s (36 k-points, 12 steps) on 16 vCPUs, summing to 98 s.", "r²SCAN+U single point, 2 runs (20 atoms, spin-polarised): 23 s (144 k-points) and 25 s (135 k-points) on 16 vCPUs (AMD EPYC).", "r²SCAN+U single point with band energies, 2 runs (20 atoms, 144 k-points, spin-polarised): 32 s (bands at 52 k-points) and 50 s (bands at 139 k-points) on 16 vCPUs (AMD EPYC).", "r²SCAN+U single point with Berry-phase polarisation, 11 runs (20 atoms, 80 k-points, spin-polarised): 21 to 74 s each on 16 vCPUs, summing to 5.4 min.", "Together these used 2.5 vCPU-hours."]}}